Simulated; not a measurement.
{"formula": "Sr3LaFe4O12", "space_group": "Im-3m", "property": "band gap", "method": {"name": "HSE06, without phonons or spin–orbit coupling", "program": "dft", "known_error": "In our tests HSE06 and r²SCAN disagreed on which magnets are half-metals, as on Co₂MnSi and Co₂FeSi, and we have no test of one spin's gap against measurement."}, "notes": ["HSE06 exaggerates a metal's splitting of the spins, and can make a half-metal of one that really has no such gap, or no moments.", "The calculation keeps the crystal's symmetry, so it could miss a gap that needs orbitals or charges to order, or atoms to pair.", "The remaining notes are on the crystal's structure and ground state.", "r²SCAN+U can choose the wrong magnetic order, or give one to a crystal that really has none."], "caution": "The crystal's structure or ground state is in some doubt; see the notes after the results.", "values": {"band_gap_eV": 0.0, "gap_of_one_spin_eV": 2.19, "sizes_of_the_largest_moments_within_atomic_spheres_μB": {"Fe": 3.66}}, "structure": {"cell": {"a": 7.74}, "sites": [["Sr", "6b", 0, 0.5, 0.5], ["La", "2a", 0, 0, 0], ["Fe", "8c", 0.25, 0.25, 0.25], ["O", "24h", 0, 0.2465, 0.2465]], "relaxed_in": "r²SCAN+U (U = 2.5 eV on Fe)", "starting_structure": "a guess, made by putting other elements into another crystal's structure, and relaxing or resizing it with learned potentials"}, "ground_state": {"method": "r²SCAN+U", "program": "dft", "energy_above_hull_meV_per_atom": 0, "band_gap_eV": 0.0, "magnetic_order": "ferromagnetic"}, "notes_on_the_results": {"notes": ["It is a half-metal in HSE06: the minority spin has a gap of 2.19 eV, with the Fermi level about 1.1 eV above the gap's lower edge.", "In r²SCAN+U it is a half-metal too.", "The remaining notes are on the crystal's structure and ground state.", "The Fe ions lie on a symmetry axis and, by a rough count from the net moment, may have their d level partly filled, and no run started from a Jahn–Teller distortion that alternates from ion to ion. So r²SCAN+U could have missed a gap that needs such a distortion, or an order of the orbitals or charges.", "The crystal comes out as a metal with its U, which suits insulators: a U favours moments, and an order of charges or orbitals that would open a gap can be missed."]}, "run_times": {"this_property": ["HSE06 single point with band energies, 2 runs (20 atoms, 4×4×4 k-mesh, bands at 5 k-points, spin-polarised): 40 to 62 s each on 16 vCPUs (AMD EPYC).", "PBEsol+U single point, 2 runs (20 atoms, 3×3×3 k-mesh, spin-polarised): 7 to 9 s each on 4 vCPUs (AMD EPYC).", "PBEsol+U search for the lowest filling of the orbitals (20 atoms, 3×3×3 k-mesh, spin-polarised, light settings): 7 s on 4 vCPUs (AMD EPYC).", "Together these used 29 vCPU-minutes."]}}